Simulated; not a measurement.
{"formula": "RbF", "space_group": "Fm-3m", "property": "the electronic and static permittivities, Born charges and optical vibrations at Γ", "method": {"name": "the dielectric response, starting from the crystal as relaxed in HSE06+D3", "program": "our DFT code", "run_in": "HSE06+D3", "as_run": ["Our DFT code calculated the response to a field and the vibrations at Γ by perturbation theory in HSE06+D3, for the relaxed crystal."], "by_quantity": ["birefringence: HSE06+D3, of the electrons alone, at long wavelengths; in size", "refractive index: HSE06+D3, of the electrons alone, at long wavelengths"], "in_general": "Perturbation theory gives the electronic permittivity and, except in most magnets, the Born charges. Where it can't take the ground state's functional, another stands in. Harmonic vibrations give the ions' part. Against measurements, r²SCAN's electronic permittivity was typically 5% off (HSE06's 2%), at worst 31% high or 66% low, and the top frequency 3%. Across 120 crystals, r²SCAN's static permittivity was typically 4% off below 20, and 21% above. Our DFT code gives the electrons' response and force constants. A repeat uses VASP. Our own scripts take slopes where runs give only forces or Berry phases, impose symmetry and sum rules, find the modes, and apply Gonze and Lee's formulas."}, "notes": ["Our DFT code calculated the response to a field and the vibrations at Γ by perturbation theory in HSE06+D3, for the relaxed crystal."], "values": {"electronic_permittivity": 2.02, "static_permittivity": 5.9, "refractive_index": 1.421, "birefringence": 0, "lowest_optical_vibration_at_Γ_in_cm⁻¹": 165, "highest_vibration_at_Γ_without_the_longitudinal_shift_in_cm⁻¹": 165, "highest_vibration_at_Γ_with_the_longitudinal_shift_in_cm⁻¹": 282}, "structure": {"cell": {"a": 5.575}, "sites": [["Rb", "4a", 0, 0, 0], ["F", "4b", 0.5, 0.5, 0.5]], "relaxed_in": "HSE06+D3", "starting_structure": "a measured one from the Crystallography Open Database"}, "notes_on_the_results": {"notes": ["Electronic permittivity ε∞, with the ions held: 2.02. Well below the gap and above the vibrations, the mean gives a refractive index of 1.421.", "Born charges in e, as means over directions: Rb +1.21, F −1.21.", "Static permittivity, with the ions free and the cell held: 5.94. The ions' part comes from the vibration at 165 cm⁻¹, whose kinetic energy is 82% F and 18% Rb.", "Optical vibrations at Γ, without the longitudinal shift, in cm⁻¹: 165* (×3). Those marked * are infrared-active. With the field that a long polar wave brings, the highest frequency in any direction is 282 cm⁻¹."]}, "run_times": {"this_calculation": ["Our DFT code, HSE06+D3 DFPT Γ-point phonons with their ground state (2 atoms, 6×6×6 k-mesh): 47 s on 16 vCPUs (Intel Xeon).", "Our DFT code, HSE06 single point (2 atoms, 4×4×4 k-mesh): 2 s on 16 vCPUs (Intel Xeon).", "Our DFT code, HSE06 DFPT permittivity and Born charges with their ground state (2 atoms, 4×4×4 k-mesh, 4×4×4 k-mesh for the field's response in a reduced basis, 3×3×3 k-mesh for the exact exchange in that response): 12 s on 16 vCPUs (Intel Xeon).", "Together these used 16 vCPU-minutes."]}}